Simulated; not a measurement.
{"formula": "CaIrGaSn", "space_group": "Cmc2_1", "property": "band gap", "method": {"name": "HSE06, without phonons or spin–orbit coupling", "program": "dft", "known_error": "In our tests HSE06 closed several narrow gaps, of up to 0.3 eV, and an optical one of 0.75 eV. A zero can also be false where the real crystal has a lower symmetry."}, "structure": {"cell": {"a": 4.271, "b": 10.607, "c": 7.288}, "sites": [["Ca", "4a", 0, 0.0697, 0], ["Ir", "4a", 0, 0.2114, 0.4776], ["Ga", "4a", 0, 0.3381, 0.7846], ["Sn", "4a", 0, 0.3621, 0.1822]], "relaxed_in": "r²SCAN", "starting_structure": "a calculated one from the Open Quantum Materials Database"}, "values": {"band_gap_eV": 0.0, "band_gap_with_spin_orbit_eV": null}, "ground_state": {"method": "r²SCAN", "program": "dft", "energy_above_hull_meV_per_atom": 13, "band_gap_eV": 0.0, "band_gap_with_spin_orbit_eV": 0.0, "magnetic_order": "none"}, "notes_on_the_results": {"notes": ["HSE06 with spin–orbit coupling wasn't run, since so plain a metal would have no gap with it either."]}, "run_times": {"this_property": ["HSE06 single point with band energies (8 atoms, 108 k-points, bands at 7 k-points): 33 s on 16 vCPUs (AMD EPYC)."]}}